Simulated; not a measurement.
{"formula": "GaNbO4", "space_group": "C2/m", "property": "surface energy and band edges", "of": {"face": "(0 1 0)", "termination": "GaNbO4, with GaNbO4 at 1.90 Å beneath it as cut"}, "method": {"name": "r²SCAN on a slab, with HSE06 for the band edges that are marked so", "program": "dft", "known_error": "In our tests on ten faces, ionisation energies were on average 0.4 eV off in HSE06 and 0.8 in r²SCAN, and up to 1.1 and 1.7 too low (MgO), and seven faces' affinities 0.3 and 0.4 eV off on average, and up to 0.9 and 1.2; the surface energy is untested."}, "notes": ["The band edges are the crystal's own, and leave out the face's states in the gap.", "The cut breaks 5.1 Ga–O (1.97 Å) and 5.1 Nb–O (1.97 Å) bonds per nm², for the two new faces together.", "The slab is bare and stoichiometric. A learned potential (PET-OMat) chose its cut and starting positions, from which r²SCAN relaxed it, with its middle held. A reconstruction may have been missed.", "The remaining notes are on the crystal's structure and ground state.", "In a wide-gap oxide of Ti, V, Nb, Ta, Mo or W, the gap in r²SCAN is typically 0 to 15% below the measured edge of absorption, by our tests."], "caution": "Some of these results are doubtful; see the notes after them.", "values": {"surface_energy_J_per_m2": 0.97, "ionisation_energy_eV": 7.46, "electron_affinity_eV": 3.41, "ionisation_energy_hse06_eV": 8.2, "electron_affinity_hse06_eV": 3.07, "gap_at_face_eV": 3.43, "filled_surface_states_above_valence_top_eV": 0.44, "empty_surface_states_below_conduction_bottom_eV": 0.18, "tensile_surface_stress_averaged_over_directions_N_per_m": 1.5, "outer_atoms_move_out_from_slab_middle_A": {"Ga": -0.1, "Nb": -0.07, "O": {"least": -0.12, "greatest": 0.39}}}, "structure": {"cell": {"a": 12.491, "b": 3.795, "c": 6.622, "beta": 107.9}, "sites": [["Ga", "4i", 0.1976, 0, 0.316], ["Nb", "4i", 0.1035, 0, 0.7323], ["O", "4i", 0.0543, 0, 0.3649], ["O", "4i", 0.1379, 0, 0.0162], ["O", "4i", 0.259, 0, 0.6454], ["O", "4i", 0.3622, 0, 0.2979]], "relaxed_in": "r²SCAN", "starting_structure": "a calculated one from the Materials Project", "slab": {"atoms": 108, "thickness_A": 17.1, "surface_cell": {"a": 6.62, "b": 12.21, "gamma": 103.2}}}, "ground_state": {"method": "r²SCAN", "program": "dft", "energy_above_hull_meV_per_atom": 0, "magnetic_order": "none"}, "notes_on_the_results": {"notes": ["The surface stress isn't converged with thickness: a thinner slab gives 1.2 N/m."]}, "run_times": {"this_property": ["The learned potential PET-OMat, first guess at the structure, which DFT may not use (12 atoms): 8 s on 4 vCPUs (AMD EPYC).", "The learned potential PET-OMat, screening and relaxations of candidate slabs, 3 runs (at most 128 atoms): from 75 s (1 face) to 7.2 min (14 faces) on 16 vCPUs (AMD EPYC), summing to 9.8 min.", "r²SCAN relaxation in a fixed cell, 6 runs (cell with vacuum): from 11 s (24 atoms, 15 k-points, 5 steps) to 41 s (108 atoms, 6 k-points, 7 steps) on 16 vCPUs (AMD EPYC), summing to 2.1 min.", "r²SCAN single point, 5 runs (cell with vacuum): from 8 s (24 atoms, 36 k-points) to 32 s (108 atoms, 8 k-points) on 16 vCPUs (AMD EPYC), summing to 94 s.", "r²SCAN single point, 7 runs: from 10 s (12 atoms, 144 k-points) to 27 s (24 atoms, 24 k-points, cell with vacuum) on 4 vCPUs, summing to 1.9 min.", "r²SCAN single point with band energies, 3 runs (cell with vacuum): from 25 s (36 atoms, 24 k-points, bands at 26 k-points) to 5.0 min (108 atoms, 8 k-points, bands at 17 k-points) on 16 vCPUs, summing to 5.9 min.", "r²SCAN single point with band energies, 2 runs (12 atoms, bands at 1 k-point): 6 s (36 k-points) and 7 s (72 k-points) on 4 vCPUs (Intel Xeon).", "HSE06 single point with band energies (12 atoms, 36 k-points, bands at 7 k-points): 12 s on 16 vCPUs (AMD EPYC).", "HSE06 single point, 3 runs (cell with vacuum): from 17 s (24 atoms, 8 k-points) to 36 s (72 atoms, 2 k-points) on 16 vCPUs (AMD EPYC), summing to 79 s.", "Together these used 5.7 vCPU-hours.", "These runs were for 3 cuts of its faces together."]}}